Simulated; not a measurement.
{"formula": "MgB7", "space_group": "Imma", "property": "lattice thermal conductivity", "of": {"temperature_K": 300}, "method": {"name": "the phonons' Boltzmann equation with three-phonon, four-phonon and isotope scattering, and wave-like tunnelling between branches, on forces from r²SCAN", "program": "The DFT code, phono3py 4.13 and FourPhonon 1.3, with our own scripts for the force constants", "known_error": "Our test against measurement left out runs that failed such a check."}, "notes": ["Wavevectors q are in the reciprocal axes of the conventional cell.", "The remaining notes are on the crystal's structure and ground state.", "The gap in r²SCAN is typically 20 to 30% too narrow, by our tests."], "caution": "Some of these results are doubtful; see the notes after them.", "values": {"conductivity_W_per_m_K": null}, "structure": {"cell": {"a": 5.957, "b": 10.436, "c": 8.1}, "sites": [["Mg", "4c", 0.25, 0.25, 0.25], ["Mg", "4e", 0, 0.25, 0.6348], ["B", "8h", 0, 0.0825, 0.1761], ["B", "8h", 0, 0.1411, 0.3843], ["B", "8h", 0, 0.1662, 0.9755], ["B", "16j", 0.1557, 0.0637, 0.8368], ["B", "16j", 0.2468, 0.078, 0.0447]], "relaxed_in": "r²SCAN", "starting_structure": "a measured one from the Crystallography Open Database"}, "ground_state": {"method": "r²SCAN", "program": "dft", "energy_above_hull_meV_per_atom": 0, "magnetic_order": "none"}, "notes_on_the_results": {"notes": ["The conductivity isn't settled, since the mesh of phonons is too coarse for it.", "The solution itself came to 10.6 W/(m K), as a mean over directions. That and the figures below may be far off, and count as no values. The force constants were fitted to the forces in 46 randomly displaced supercells, with Born charges found by perturbation theory with r²SCAN.", "By direction, the solution came to 14.7 W/(m K) along a, 6.60 along b and 10.5 along c.", "The heat capacity is 2.61 MJ/(m³ K). In displacements as large as classical thermal motion's, the cubic forces are 12% of the harmonic ones. The strongest bonds set that figure, which says little of a loosely held atom. Over all the modes, most of which carry little heat, the phonons' widths are on average 1.0% of their frequencies. Four-phonon collisions make 6% of the scattering of those that carry the heat.", "Half of the heat is carried by phonons below 182 cm⁻¹, and nine tenths below 455, in a spectrum that reaches 1032. Half is carried by free paths of over 20 nm, in modes that hold 1.8% of the heat capacity. Half is carried by phonons that are faster than 5.2 km/s, and half by those that live longer than 3.7 ps. These medians follow whichever modes still carry the heat, so more scattering can raise them. Those figures are of the mean over directions. In the worst one, half of the heat is carried by modes that hold 0.79% of the heat capacity, and the carriers' median speed that way is 3.7 km/s and their median lifetime 3.0 ps. In the best, those are 0.92%, 4.0 km/s and 4.1 ps.", "By frequency, in steps of 100 cm⁻¹ from zero, the shares of the heat are 19, 36, 14, 16, 8 and 3%, with 4% above 600. By branch, counted from the lowest at each wavevector, the first 6 carry 8, 16, 14, 2, 4 and 6%, and the other 90 together 49%.", "These are the 8 modes with the largest shares of the heat on this mesh of 150 wavevectors, each with its number of equivalent wavevectors, its frequency, speed and lifetime, and their joint share: branch 2 at q = (1/5, 0, 0), ×2, 102 cm⁻¹, 8.1 km/s, 30 ps, 9.2%; branch 3 at q = (0, 0, 1/5), ×2, 83 cm⁻¹, 9.4 km/s, 21 ps, 5.7%; branch 7 at q = (1/5, 0, 1/5), ×4, 187 cm⁻¹, 8.8 km/s, 6.1 ps, 3.2%; branch 6 at q = (1/5, 0, 0), ×2, 160 cm⁻¹, 11 km/s, 5.1 ps, 2.8%; branch 3 at q = (0, 1/3, 1/5), ×4, 123 cm⁻¹, 8.3 km/s, 5.6 ps, 2.6%; branch 3 at q = (0, 1/3, 0), ×2, 95 cm⁻¹, 8.3 km/s, 8.0 ps, 2.4%; branch 2 at q = (0, 0, 1/5), ×2, 63 cm⁻¹, 7.6 km/s, 14 ps, 2.4%; branch 3 at q = (1/5, 0, 1/5), ×4, 123 cm⁻¹, 5.9 km/s, 7.1 ps, 1.8%. The modes nearest Γ also stand for the longer waves that the mesh misses, so their shares, and those of the lowest frequencies, depend on the mesh.", "It would be 25% higher without four-phonon scattering, 16% higher with one isotope of each element, and 2% lower by relaxation times, which treat every collision as resisting the flow. The rise without four-phonon scattering is more than those collisions' share suggests, partly since it rests on modes with little other scattering, which are sampled coarsely. Tunnelling between modes gives 6% of it, or 0.63 W/(m K), which is left out of the shares of the heat above. Tunnelling isn't calculated again for any figure in grains, with one isotope or without four-phonon scattering. Our own correction for the longest sound waves, which phono3py's mesh samples poorly, gives 15% of the conductivity. In grains of 100 nm, whose walls scatter every phonon, it is 7.89 W/(m K), or 74% as much.", "A separate calculation of its harmonic spectrum, by frozen waves, found no imaginary mode at its own wavevectors."]}, "run_times": {"this_property": ["Drawing of randomly displaced supercells: 4 s on 4 vCPUs (AMD EPYC).", "r²SCAN single point, 43 runs: from 8 s (96 atoms, 2×2×2 k-mesh) to 72 s (160 atoms, 9 k-points) on 16 vCPUs, summing to 18 min.", "r²SCAN single point, 4 runs: from 39 s (96 atoms, 12 k-points) to 5.2 min (160 atoms, 2×2×2 k-mesh) on 4 vCPUs, summing to 7.9 min.", "r²SCAN single point, 3 runs: from 3 s (128 atoms, 9 k-points) to 4 s (160 atoms, 2×2×2 k-mesh) on one H100 GPU, summing to 10 s.", "r²SCAN DFPT permittivity and Born charges with their ground state (32 atoms, 72 k-points, 288-point k-mesh for the field's response in a reduced basis): 77 s on 16 vCPUs (AMD EPYC).", "phono3py and FourPhonon, phonon Boltzmann transport with three-phonon scattering and randomly sampled four-phonon processes, after a fit of force constants to given forces (32 atoms, 150 three-phonon q-points): 5.7 min on 16 vCPUs (AMD EPYC).", "Together these used 7.2 vCPU-hours and 10 s of an H100."]}}